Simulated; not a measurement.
{"formula": "CH6N6O", "space_group": "P2_1/c", "property": "relaxed structure and formation energy", "method": {"name": "r²SCAN+rVV10", "program": "dft", "known_error": "On molecular and organic crystals with hydrogen in our tests, none with a Hubbard U, it put 14 formation energies 0.1 eV per atom below their measured enthalpies, and made volumes 5% too small, on average. Its competing phases and elements may have used any of our builds. Put on one zero, their energies agreed within 0.13 meV per atom in nine of ten, but about one magnetic run in fifty ended in another state."}, "notes": ["The hull is built from a list of measured and predicted phases of these elements, in the same method. Most of those were relaxed by a learned potential and then loosely by DFT, which in a few left the potential's cell as it was.", "The formation energy leaves out zero-point energy, which matters with so much hydrogen, and in our tests those of compounds rich in N–H bonds lay 0.06 to 0.19 eV per atom below their measured enthalpies.", "The cohesive energy is relative to free atoms, and not to free molecules.", "An organic compound can lie far above the hull and still keep, since its bonds change only over high barriers.", "The groups are judged by their atoms' distances, and leave out bonds to metals.", "A label such as H1 counts that element's sites, in the structure's order.", "The formation energy is relative to graphite, H₂ molecules, O₂ molecules and N₂ molecules.", "Our list of phases has no other structure of this formula, so none was compared.", "In a crystal of molecules, the gap in r²SCAN+rVV10 was typically 35 to 45% narrower than by G₀W₀ in our tests."], "values": {"formation_energy_eV_per_atom": -0.194, "energy_above_hull_meV_per_atom": 215, "cohesive_energy_eV_per_atom": 4.0, "band_gap_eV": 4.26, "gap_is_direct": false, "least_direct_gap_eV": 4.38, "density_g_per_cm3": 1.76, "volume_Å3_per_atom": 7.97, "magnetic_order": "none", "covalent_groups_of_non_metals_per_formula_unit": {"CH2N5O": 1, "NH4": 1}, "dimensions_of_bonding": 0, "is_polar": false, "nearest_neighbours_Å": {"H–N": 1.02, "C–O": 1.26, "N–N": 1.29, "C–N": 1.35}, "neighbours": {"C": "1 O at 1.26 Å and 2 N at 1.35 and 1.37 Å", "H1 and H3": "1 N at 1.03 to 1.04 Å, facing 1 O at 1.76 to 1.82 Å (N–H···O 157 to 169°)", "H2": "1 N at 1.03 Å, facing 1 N at 2.00 Å (N–H···N 148°)", "H4 and H5": "1 N at 1.02 to 1.03 Å, facing 1 N at 2.09 to 2.20 Å (N–H···N 150 to 152°)", "H6": "1 N at 1.02 Å, facing 1 N at 2.32 Å (N–H···N 146°)", "O": "1 C at 1.26 Å", "N1": "4 H (3 at 1.03 and 1 at 1.04 Å)", "N2": "1 C at 1.35 Å and 1 N at 1.35 Å (C–N–N 107°)", "N3": "2 N at 1.35 and 1.38 Å and 1 C at 1.37 Å", "N4": "2 H at 1.02 Å (107° apart) and 1 N at 1.38 Å", "N5 and N6": "2 N at 1.29 to 1.35 Å (106 to 112° apart)"}, "lowest_mixture_of_other_formulas": [{"formula": "NH4CH2O2N", "space_group": "Ibam", "share_of_atoms": 0.393, "formation_energy_eV_per_atom": -0.731, "structure_is_from": "the Materials Project"}, {"formula": "N2", "space_group": "P4_2/mnm", "share_of_atoms": 0.238, "formation_energy_eV_per_atom": -0.047, "structure_is_from": "the Materials Project"}, {"formula": "NH3", "space_group": "P2_13", "share_of_atoms": 0.191, "formation_energy_eV_per_atom": -0.365, "structure_is_from": "the Materials Project"}, {"formula": "C3H6N6", "space_group": "P2_1/c", "share_of_atoms": 0.179, "formation_energy_eV_per_atom": -0.23}], "energy_above_that_mixture_meV_per_atom": 215}, "measured": ["The calculation began from the structure of COD 7221186 (doi:10.1039/C5RA07649H).", "Measured: volume 8.50 Å³/atom (298 K, diffraction)."], "structure": {"cell": {"a": 10.523, "b": 6.594, "c": 6.577, "beta": 102}, "sites": [["C", "4e", 0.2014, 0.2099, 0.3234], ["H", "4e", 0.0303, 0.7381, 0.0916], ["H", "4e", 0.1151, 0.6226, 0.443], ["H", "4e", 0.1192, 0.6186, 0.9482], ["H", "4e", 0.1937, 0.7382, 0.6534], ["H", "4e", 0.4092, 0.598, 0.7224], ["H", "4e", 0.4008, 0.6252, 0.9677], ["O", "4e", 0.0976, 0.1107, 0.3091], ["N", "4e", 0.1141, 0.7501, 0.0335], ["N", "4e", 0.2193, 0.0878, 0.8324], ["N", "4e", 0.3224, 0.1281, 0.3347], ["N", "4e", 0.3506, 0.5764, 0.8264], ["N", "4e", 0.3479, 0.054, 0.8473], ["N", "4e", 0.4115, 0.2213, 0.8498]], "relaxed_in": "r²SCAN+rVV10", "before_relaxation": {"source": "a measured one from the Crystallography Open Database", "space_group": "P2_1/c", "cell": {"a": 10.653, "b": 6.571, "c": 6.943, "beta": 101.53}, "sites": [["C", "4e", 0.2038, 0.2117, 0.319], ["H", "4e", 0.0418, 0.7195, 0.0902], ["H", "4e", 0.0878, 0.6409, 0.4533], ["H", "4e", 0.1122, 0.6387, 0.9474], ["H", "4e", 0.1796, 0.7387, 0.6134], ["H", "4e", 0.3901, 0.5997, 0.7242], ["H", "4e", 0.3922, 0.6205, 0.9332], ["O", "4e", 0.1, 0.1135, 0.2986], ["N", "4e", 0.1055, 0.7455, 0.026], ["N", "4e", 0.2224, 0.0874, 0.8315], ["N", "4e", 0.321, 0.1287, 0.3308], ["N", "4e", 0.3462, 0.5788, 0.8187], ["N", "4e", 0.3505, 0.0562, 0.8517], ["N", "4e", 0.4113, 0.2255, 0.8517]]}}, "notes_on_the_results": {"notes": ["DFT reaches this structure both by itself and after a learned potential has taken the relaxation's first steps. No distortion of lower symmetry was looked for, except any that an order of spins or orbitals brings, so the crystal may be unstable against one.", "Its volume ends 6% smaller than in the measured structure from which it began. The calculation leaves out thermal and zero-point expansion.", "The strongest bonds, judged by their lengths, form separate CH₂ON₅ and NH₄ groups, and the shortest contact between those is H–O at 1.76 Å. Between atoms other than H it is O–N at 2.79 Å.", "The relaxed crystal is itself among the listed phases, and the Materials Project or the COD lists a sample in its space group.", "No moments survive from a start with parallel spins.", "The band gap is indirect, from the zone-boundary point k = (0.5, 0, 0) to the zone-boundary point k = (0.5, 0.5, −0.5). The least direct gap lies at the zone-boundary point k = (0.5, 0, 0). Here k is in the reciprocal axes of the conventional cell."]}, "run_times": {"relaxation_and_ground_state": ["The learned potential PET-MAD, first guess at the structure, which DFT may not use (56 atoms): 46 s on 4 vCPUs (AMD EPYC).", "r²SCAN+rVV10 single point, 2 runs (56 atoms, 24 k-points, spin-polarised): 10 to 16 s each on 16 vCPUs (AMD EPYC).", "r²SCAN+rVV10 relaxation, 4 runs (56 atoms): from 13 s (18 k-points, 8 steps) to 24 s (24 k-points, 16 steps) on 16 vCPUs (AMD EPYC), summing to 71 s.", "r²SCAN+rVV10 single point with band energies, 3 runs (56 atoms, 24 k-points): from 10 s (bands at 10 k-points) to 17 s (bands at 33 k-points) on 16 vCPUs (AMD EPYC), summing to 43 s.", "Together these used 40 vCPU-minutes."]}}